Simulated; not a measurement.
{"formula": "Ga3AlAs4", "space_group": "P-43m", "property": "lattice thermal conductivity", "of": {"temperature_K": 600}, "method": {"name": "the phonons' Boltzmann equation with three-phonon, four-phonon and isotope scattering, and wave-like tunnelling between branches, on forces from r²SCAN", "program": "The DFT code, phono3py 4.13 and FourPhonon 1.3, with our own scripts for the force constants", "known_error": "In our test of r²SCAN near 300 K on 44 crystals that are bonded in three dimensions, it lay typically 13% above single crystals' measured values and 50% above polycrystals', and one in ten was off by a factor of 2."}, "notes": ["The conductivity is the ordered model's. Scattering by disorder is left out, so the disordered alloy's may be several times lower, above all where it mixes unlike masses.", "The conductivity is a mean over directions, for the perfect lattice as it is at 0 K, whether or not that survives to this temperature.", "The force constants were fitted to the forces in 78 randomly displaced supercells, with Born charges found by perturbation theory with r²SCAN.", "The strongest bonds set the cubic forces' share, which says little of a loosely held atom.", "The carriers' medians are weighted by the heat that each mode carries, and that of the free path needn't be the product of the other two. These medians follow whichever modes still carry the heat, so more scattering can raise them.", "Branches are counted from the lowest at each wavevector.", "The phonons' mesh has 1,331 wavevectors, and a listed mode's share of the heat is that of all its equivalent wavevectors together. The modes nearest Γ also stand for the longer waves that the mesh misses, so their shares, and those of the lowest frequencies, depend on the mesh. The four-phonon rates are sampled at random, so the lifetime and share of a mode that is scattered mostly that way can be far off.", "Tunnelling between branches is in the conductivity, and is left out of the shares of the heat and of the medians. Tunnelling isn't calculated again for any figure in grains, with one isotope or without four-phonon scattering.", "The grains' walls are taken to scatter every phonon.", "Wavevectors q are in the reciprocal axes of the conventional cell.", "The remaining notes are on the crystal's structure and ground state.", "The gap in r²SCAN is typically 20 to 30% too narrow, by our tests."], "structure": {"cell": {"a": 5.671}, "sites": [["Ga", "3c", 0, 0.5, 0.5], ["Al", "1a", 0, 0, 0], ["As", "4e", 0.2498, 0.2498, 0.2498]], "relaxed_in": "r²SCAN", "starting_structure": "an ordered model of a disordered alloy, made by putting other elements into a structure from the Materials Project or the Crystallography Open Database and relaxing it with the learned potential PET-OMat"}, "values": {"conductivity_W_per_m_K": 16, "isotopically_pure_conductivity_W_per_m_K": 16, "conductivity_in_100_nm_grains_W_per_m_K": 7.7, "lattice_thermal_diffusivity_mm2_per_s": 8.8, "isochoric_heat_capacity_MJ_per_m3_K": 1.78, "heat_carriers": {"median_free_path_nm": 120, "median_speed_km_per_s": 2.5, "median_lifetime_ps": 36, "percent_of_heat_capacity_that_carries_half_the_heat": 1.4}, "frequency_below_which_heat_is_carried_cm-1": {"50%": 53, "90%": 115}, "percent_of_heat_by_frequency_cm-1": {"0 to 20": 8, "20 to 40": 22, "40 to 60": 23, "60 to 80": 20, "80 to 100": 11, "100 to 120": 7, "120 to 140": 2, "140 to 160": 2, "160 to 180": 1, "over 180": 4}, "percent_of_heat_by_branch": {"1": 29, "2": 22, "3": 23, "4": 3, "5": 2, "6": 4, "7 to 24": 17}, "modes_that_carry_the_most_heat": [{"branch": 3, "at": "q = (1/11, 0, 0)", "equivalent_wavevectors": 6, "frequency_cm-1": 26, "speed_km_per_s": 4.9, "lifetime_ps": 230, "percent_of_heat": 6.6}, {"branch": 3, "at": "q = (1/11, 1/11, 0)", "equivalent_wavevectors": 12, "frequency_cm-1": 40, "speed_km_per_s": 5.1, "lifetime_ps": 86, "percent_of_heat": 4.7}, {"branch": 1, "at": "q = (1/11, 1/11, 0)", "equivalent_wavevectors": 12, "frequency_cm-1": 19, "speed_km_per_s": 2.5, "lifetime_ps": 280, "percent_of_heat": 3.5}, {"branch": 1, "at": "q = (2/11, 1/11, 0)", "equivalent_wavevectors": 24, "frequency_cm-1": 33, "speed_km_per_s": 3.0, "lifetime_ps": 110, "percent_of_heat": 3.3}, {"branch": 3, "at": "q = (2/11, 1/11, 0)", "equivalent_wavevectors": 24, "frequency_cm-1": 61, "speed_km_per_s": 4.7, "lifetime_ps": 37, "percent_of_heat": 2.6}, {"branch": 1, "at": "q = (2/11, 1/11, 1/11)", "equivalent_wavevectors": 24, "frequency_cm-1": 36, "speed_km_per_s": 2.8, "lifetime_ps": 97, "percent_of_heat": 2.5}, {"branch": 1, "at": "q = (3/11, 2/11, 1/11)", "equivalent_wavevectors": 48, "frequency_cm-1": 49, "speed_km_per_s": 2.2, "lifetime_ps": 74, "percent_of_heat": 2.2}, {"branch": 3, "at": "q = (2/11, 0, 0)", "equivalent_wavevectors": 6, "frequency_cm-1": 52, "speed_km_per_s": 4.7, "lifetime_ps": 110, "percent_of_heat": 2.0}], "heat_capacity_weighted_anharmonic_linewidth_percent_of_frequency": 0.93, "cubic_forces_at_classical_thermal_displacements_percent_of_harmonic": 22, "four_phonon_percent_of_heat_carrying_phonons_scattering": 18, "tunnelling_percent_of_conductivity": 1}, "ground_state": {"method": "r²SCAN", "program": "dft", "energy_above_hull_meV_per_atom": 3, "magnetic_order": "none"}, "notes_on_the_results": {"notes": ["The conductivity would be 24% higher without four-phonon scattering, and 2% lower in the relaxation-time approximation.", "Our own correction for the longest sound waves, which phono3py's mesh samples poorly, gives 10% of the conductivity.", "A separate calculation of its harmonic spectrum, by frozen waves, found no imaginary mode at its own wavevectors."]}, "run_times": {"this_property": ["Drawing of randomly displaced supercells: 1 s on 4 vCPUs (Intel Xeon).", "r²SCAN single point, 36 runs: from 6 s (32 atoms, 12 k-points) to 22 s (40 atoms, 16 k-points) on 16 vCPUs, summing to 6.9 min.", "r²SCAN single point, 46 runs: from 9 s (24 atoms, 2×2×2 k-mesh) to 38 s (40 atoms, 6 k-points) on 4 vCPUs, summing to 17 min.", "r²SCAN DFPT permittivity and Born charges with their ground state (8 atoms, 128 k-points, 432-point k-mesh for the density and further k-points of its own for the field's response): 56 s on 4 vCPUs (AMD EPYC).", "phono3py and FourPhonon, phonon Boltzmann transport with three-phonon scattering and randomly sampled four-phonon processes, after a fit of force constants to given forces (8 atoms, 1,331 three-phonon q-points): 70 s on 16 vCPUs (AMD EPYC).", "Together these used 3.3 vCPU-hours."]}}